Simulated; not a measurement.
{"film": "amorphous In–Ga oxide (In:Ga = 2:1)", "defect": "one added F", "series": "Added F atoms in amorphous In–Ga oxide (In:Ga = 2:1), from site to site", "method": "Plane-wave PAW DFT in our DFT code, at the one k-point (¼, ¼, ¼) and at the film's own fixed lattice. r²SCAN found the structures, with the middle of a smooth cutoff at 330 eV in the searches and then at 540 eV. HSE06, DD-PBE0 and HISS are single points at those structures, at 510 eV. DD-PBE0 has 1/ε∞ = 0.259 of exact exchange, by the film's calculated ε∞, and HISS is a double range-separated hybrid. An even number of electrons was relaxed without spin, and then tested for a lower magnetic state in r²SCAN, but not in the hybrids. \"HSE06, relaxed\" is no single point, but has each structure converged again in HSE06. At each charge DFT relaxed starting structures about the site. Where a first round of those gave a form of the wanted sort, with an even number of electrons, a learned potential proposed more. The lowest form of that sort was taken, which needn't be the lowest in the cell. Where hops were searched, it then settled, step by step, into any lower minimum that it reaches with its charge kept, either over less than 0.2 eV or, if that minimum is no hop away, by a way no higher than its lowest hop. The film wasn't annealed about it. Only the ion F⁻ was searched, between the film's atoms or in the place of an O that it pushes out. The first starts lay within about 3.5 Å of the chosen O, and were followed wherever they relaxed to. A formation energy has the Fermi level at the same method's conduction edge, counts F from ½F₂ at rest, and has Kumagai and Oba's correction for a charge's images. The edges are from a 2×2×2 mesh through Γ. Electrons that spread over more than a quarter of the atoms are the band's, and give no value. Atoms' charges and spins, lengths and harmonic wavenumbers are r²SCAN's, the last with all but the defect's own atoms held. A free energy adds the ideal gases, those atoms' modes and an O₂'s spin states, less the chosen O's three modes for each O of the film that those atoms include or replace, and no other change in the film's vibrations or edges. To see whether the glass itself had relaxed, each of r²SCAN's forms was undone and relaxed, which can miss a gain. A form one hop away wasn't, and may include one. It's the end of a hop that was recorded, and others may end lower. In, Ga and Zn count as bonded to O, F or N within 2.65, 2.35 and 2.5 Å, and to Cl within 0.35 more. Two anions are bonded within 2.1 Å, or 2.3 with Cl. A metal's count of O leaves out an added O₂. Its bond to O is broken or made if it passes that length by 0.15 Å on both sides. Coordinates are in Å from the middle of the defect's anions, or from the O that has most of a lone hole, as are a form's distances to the chosen site and to other forms. The film's change leaves out any atom that is added or taken out, with its bonds.", "film's_making": "The film is modelled by 8 cubic, periodic and stoichiometric cells of 180 atoms, with no surface and no hydrogen of their own. A learned potential cooled each from a melt, at 10 K/ps from 1,900 to 700 K, at no pressure. r²SCAN relaxed the cells to zero pressure, though a cube keeps a shear stress of about 1 GPa, and aged them: it put a vacancy (neutral, and +2) or a proton at each O, or a hydride beside each metal atom, relaxed, undid that and relaxed again, and kept any form that was over 0.04 eV lower with no O–O or metal–metal bond. A wider search can still find lower ones. A sputtered or ALD film isn't made so, and its structure may differ.", "known_errors": "At 30 sites of ten such defects in three compositions, r²SCAN's search was repeated with up to twice the starts and other random shakes. Of their 55 forms, 51 kept their energy within 0.05 eV. The other four differed by 0.3 to 0.5 eV (20 to 35% of r²SCAN's mean gap), two each way, so a search can miss a lower form. In cells four times as large, relaxed again in r²SCAN at the lower cutoff and with no new search, 55 formation energies moved by 0.13 eV, and 39 levels by 0.12 (root mean squares; both about 9% of that gap). Those of charged added O, of two holes and of two trapped electrons moved by up to 0.5. At the same structures, 16 r²SCAN levels differed in VASP by 0.04 eV, and 47 formation energies by 0.08 (root mean squares; 3 and 6% of that gap).", "lab_check": "No energy or level of this defect in an amorphous film was compared with a measurement, so those and their trends with composition are unchecked. In crystals, the enthalpies of making ZnF₂ and GaF₃ from their metals' oxides and F₂, with O₂ given off, were compared with measured ones, at 298 K and with r²SCAN's harmonic modes. HSE06's were 2.5% off (0.05 eV for each F; a root mean square), within our bar of 0.2 eV, r²SCAN's and DD-PBE0's 3%, and HISS's 6%. HSE06's gap of amorphous InGaZnO₄ is 21% under measured ones, and DD-PBE0's and HISS's are 8 to 9% over.", "cell": {"atoms": "In48 Ga24 O108", "side_Å": 13.28, "film's_density_g/cm³": 6.44}, "site": "cell 6, site 78, an O that was chosen at random, apart from its cell's others", "cell's_gap_eV": {"r²SCAN": 1.55, "HSE06": 2.56, "DD-PBE0": 3.34, "HISS": 3.52, "HSE06, relaxed": 2.62}, "calculated_static_permittivity_in_the_correction": 14.8, "charges": [{"charge": "−1", "starting_structures": "54", "it_is": "a fluoride ion", "its_anions": [{"atom": "F", "its_metals_(and_how_many_O_each_has)": "Ga at 1.87 Å (3 O), In at 2.24 Å (5 O)", "Bader_charge_e": -0.8}], "from_the_chosen_site_Å": 5.93, "film's_change": {"furthest_move": "O by 0.83 Å", "move_over_0.5_Å": "1 O", "bonds_broken": "1 Ga–O", "bonds_made": "1 Ga–O"}, "atoms_within_3.5_Å_xyz": "F 0.00 0.00 0.00; Ga -0.55 -1.32 1.21; In -1.18 0.54 -1.83; O 0.67 -0.76 2.45; O -0.83 1.68 1.90; O -1.72 -1.46 -1.43; O 0.80 -0.25 -2.61; O 0.03 -2.82 0.26; Ga 0.97 1.40 2.29; O 0.09 2.27 -1.73; O 2.47 1.26 1.22; In 0.21 -2.22 -2.08; Ga 1.79 1.55 -2.09; O -2.30 -1.49 1.68; O -2.73 1.57 -0.90", "its_own_atoms'_wavenumbers_cm⁻¹": [458, 305, 182], "formation_energy_eV": {"r²SCAN": -2.91, "HSE06": -2.81, "DD-PBE0": -3.17, "HISS": -3.48, "HSE06, relaxed": -2.84}, "of_which_the_images'_correction_in_r²SCAN_eV": 0.09, "to_add_for_a_free_energy_eV": {"against": "1 bar of F₂", "100 °C": 0.33, "250 °C": 0.46}}], "note_on_the_runs": "A run of rough relaxations has up to four, with the time of all and the steps of the longest.", "run_times": ["rough r²SCAN relaxations of a search, in our DFT code, 16 runs (180 to 181 atoms): 90 to 802 s each on 4 vCPUs (AMD EPYC, Intel Xeon).", "relaxations with a learned potential, and not DFT (181 atoms): 8 s on one shared H100.", "r²SCAN relaxation and single point, in our DFT code, 2 runs (180 to 181 atoms): 166 to 448 s each on 8 vCPUs (AMD EPYC, Intel Xeon).", "single points in HSE06, DD-PBE0, HISS, with the search for lower states, in our DFT code (181 atoms): 83 s on one H100.", "HSE06 relaxation and single point, in our DFT code (181 atoms): 31 s on one H100.", "r²SCAN force constants by finite differences, in our DFT code, 2 runs (180 to 181 atoms): 285 to 358 s each on 8 vCPUs (AMD EPYC, Intel Xeon).", "the molecule F₂ in each method, with its modes, in our DFT code (2 atoms): 170 s on 8 vCPUs (AMD EPYC).", "rough r²SCAN relaxations of a search, in our DFT code (180 atoms): 60 s on 8 vCPUs (AMD EPYC).", "single points in HSE06, DD-PBE0, HISS, with the search for lower states, in our DFT code (180 atoms): 38 s on one H200.", "HSE06 relaxation and single point, in our DFT code (180 atoms): 20 s on one H200.", "single points in r²SCAN, HSE06, DD-PBE0, HISS, with the search for lower states, in our DFT code (180 atoms): 132 s on one H200.", "single points in HSE06, with the search for lower states, in our DFT code (180 atoms): 38 s on one H200."]}